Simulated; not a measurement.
{"formula": "Sc2Sb", "space_group": "P4/nmm", "property": "phonon-limited electrical resistivity", "method": {"name": "An attempt at harmonic phonons and their coupling to the electrons by linear response in r²SCAN, without spin–orbit coupling, and then at the Boltzmann equation, whose result our own script scales to the converged plasma energy", "program": "dft", "known_error": "In our tests it gave 0.35 to 1.6 times the measured resistivities of 37 compounds, and typically 0.85 times."}, "notes": ["Spin fluctuations are left out, and if they are strong here they would add to the resistivity.", "The remaining notes are on the crystal's structure and ground state.", "r²SCAN can give a metal moments that are too large, or that the real one lacks, and can choose the wrong order."], "caution": "Some of these results are doubtful; see the notes after them.", "structure": {"origin_choice": 2, "cell": {"a": 4.219, "c": 7.834}, "sites": [["Sc", "2a", 0.75, 0.25, 0], ["Sc", "2c", 0.25, 0.25, 0.3446], ["Sb", "2c", 0.25, 0.25, 0.7199]], "relaxed_in": "r²SCAN", "starting_structure": "a measured one from the Crystallography Open Database"}, "values": {"resistivity_300K_microohm_cm": null}, "ground_state": {"method": "r²SCAN", "program": "dft", "energy_above_hull_meV_per_atom": 0, "magnetic_order": "ferromagnetic", "kind_of_order_is_decided_in_this_method": false}, "notes_on_the_results": {"notes": ["No value is given. The ground state has moments, which a run in PBEsol didn't keep, and this calculation is of the crystal without them.", "The run's numbers follow all the same. They may be far off.", "The DFT code relaxed the crystal again in r²SCAN, where its volume is 0.3% smaller. Linear response gave its harmonic phonons and their coupling to the electrons, on a mesh that stands for a supercell 11 Å wide. The electrons' smearing of 0.4 eV, with which the phonons were calculated, can hide a weak charge-density wave. For the sums over the Fermi surface, the phonons and their coupling were interpolated onto a much denser mesh.", "By the Boltzmann equation, phonons give a perfect crystal 46.0 μΩ cm at 300 K, as the inverse of its mean conductivity. It is 33.2 in the plane of a and b, and 197 along c.", "Carriers, in r²SCAN: a plasma energy of 2.80 eV, 0.85 states per eV per atom at the Fermi level, and a root mean square speed of 0.29 × 10⁶ m/s. The plasma energy is a root mean square over directions. It is 3.31 in the plane of a and b, and 1.27 along c.", "Scattering: λ = 0.27, and λ_tr = 0.33 with each collision counted by how much it turns the current. Half of λ_tr comes from phonons under 21.4 meV. The lifetime, by Drude's formula, is 13.6 fs.", "In μΩ cm, the resistivity is 1207 λ_tr over the square of the plasma energy in eV, times 0.95 for how fully 300 K excites the phonons, and times 0.97 for the rest: the current favours the states that scatter least, and the bands change within kT of the Fermi level. With only the temperature and the phonons' excitation changed, as in Ziman's formula, it rises by 0.369% per K at 300 K, and falls to 6.3 μΩ cm at 77 K, where that formula errs high. Half of the resistivity at 77 K comes from phonons under 15.4 meV.", "The mean free path, weighted by the current, is 4.49 nm. A square wire 8 nm wide along a, the best of three directions at right angles, would have 46.8 μΩ cm, if its walls scatter every electron diffusely. Wires in other directions may differ: in our two tests on cubic metals, they gave up to 7% more in NiAl, and about twice as much in ReO₃.", "By Drude's formula, the resistivity is scaled from the plasma energy on the Fermi surface's mesh to the converged one. The mean free path isn't scaled, and its change with the mesh isn't given. With an eighth of the points on the mesh for the Fermi surface, the resistivity comes out 2% higher, and changes by up to 7% along single directions, and the wire's differs by 5%. That is usually mostly the coarser mesh's own error, and no error bar. The full mesh's density of states is within 3% of the converged one. The phonons' own mesh wasn't refined. At q = (0, 0, 0.5), q = (0.5, 0, 0.5) and q = (0.5, 0.5, 0.5) in the reciprocal axes of the cell that is given, where a distortion would double the primitive cell, the phonons are merely interpolated, so an instability there could be missed.", "The remaining notes are on the crystal's structure and ground state.", "The magnetic order is undecided, since the lowest states are too close to rank with confidence."]}, "run_times": {"this_property": ["r²SCAN single point, 2 runs (6 atoms): 7 s (64 k-points) and 12 s (648 k-points) on 4 vCPUs (AMD EPYC).", "r²SCAN relaxation (6 atoms, 294 k-points, 5 steps): 15 s on 4 vCPUs (AMD EPYC).", "r²SCAN DFPT electron–phonon coupling with its ground state, Boltzmann resistivity and Eliashberg equations (6 atoms, 216 k-points, 8-point q-mesh, 4,096-point fine k- and q-mesh): 16 min on 16 vCPUs (AMD EPYC).", "Together these used 4.3 vCPU-hours."]}}